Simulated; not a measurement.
{"formula": "NaHgMnCl6", "space_group": "C2/c", "property": "altermagnetism and spin splitting", "method": {"name": "r²SCAN+U+rVV10 (U = 1.7 eV on Mn)", "program": "dft", "known_error": "Its classing of a given order agreed with a second analysis for all 137 antiferromagnets in our tests, so it is as sure as the calculated order and structure."}, "notes": ["These values belong to the calculated collinear order, which may well not be the real one, and another order would have others.", "In the calculated order, spins are opposed in half of the Mn–Mn pairs at 6.40 Å and in half at 6.89 Å. The real crystal's pattern can be another.", "The values leave out spin–orbit coupling.", "The remaining notes are on the crystal's structure and ground state.", "In our tests on five chlorides and bromides, the gap in r²SCAN with a U was up to 1.5 eV too narrow.", "r²SCAN+U+rVV10 can choose the wrong magnetic order, or give one to a crystal that really has none."], "values": {"is_altermagnet": false, "largest_spin_moment_within_a_sphere_μB": 3.79}, "structure": {"cell": {"a": 6.882, "b": 10.79, "c": 11.821, "beta": 93.94}, "sites": [["Na", "4a", 0, 0, 0], ["Hg", "4e", 0, 0.311, 0.25], ["Mn", "4e", 0, 0.6636, 0.25], ["Cl", "8f", 0.1365, 0.4907, 0.8685], ["Cl", "8f", 0.1521, 0.1889, 0.8657], ["Cl", "8f", 0.2004, 0.1615, 0.3742]], "relaxed_in": "r²SCAN+U+rVV10 (U = 1.7 eV on Mn)", "starting_structure": "a calculated one from the Alexandria database"}, "ground_state": {"method": "r²SCAN+U+rVV10", "program": "dft", "energy_above_hull_meV_per_atom": 25, "magnetic_order": "antiferromagnetic"}, "notes_on_the_results": {"notes": ["It isn't an altermagnet, since a translation takes one spin's atoms to the other's, which makes the two spins' bands the same at every k-point. None of the orders that were searched is one.", "The remaining notes are on the crystal's structure and ground state.", "The crystal's relaxation began in space group P-31c with 18 atoms in the primitive cell, and didn't keep that symmetry."]}}